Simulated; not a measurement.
{"material": "amorphous SiO₂/largely crystalline HfO₂ with an oxide layer of 50% Gd and 50% Tm", "family": "dipole layers between amorphous silica and largely crystalline hafnia", "design": {"dopant": "Tm", "codopant": "Gd", "share": 50}, "added_cations_1e14_per_cm2": {"Gd": 3.63, "Tm": 3.63}, "method": "Learned potentials made this structure. NEP89 quenched the two films, and PET-MAD relaxed them, and then, with every mass set to 25 u, melted the middle of the stack at 5000 K, held it at 3200 K for 4.5 ps, cooled it to 1400 K in 9 ps and then to 100 K, and relaxed it. r²SCAN in VASP at 420 eV (PAW, Γ point, dipole correction) then relaxed it for up to 12 steps, towards 0.12 eV/Å. Atoms tagged 0 stayed where the potentials put them, and those tagged 2 moved as one body. A threshold shift is the vacuum step of a blank, which is the same stack with a layer of HfO₂, less this stack's. The learned potential is poor for open 4f shells, so it melted Y in place of Gd, and only the DFT relaxation tells the two apart. There Gd is trivalent, with its 4f electrons held in the core, so their levels are left out of the gap. The learned potential is poor for open 4f shells, so it melted Lu in place of Tm, and only the DFT relaxation tells the two apart. There Tm is trivalent, with its 4f electrons held in the core, so their levels are left out of the gap. Our DFT code has no PAW file of Eu, Gd or Yb with 4f in the core, so VASP calculated these cells. The undoped ones are our DFT code's.", "check_against_measurements": "This method missed its check: for six elements, differences between mean shifts were 0.32 V off, where 0.25 was allowed and predicting no change gives 0.44. That supports a large change's direction, and not its size. The other quantities are unchecked. Measured with Gd alone, in other stacks: about −0.35 V from a cap of unknown dose, though +0.11 V without the gate's silicon overlayer (Caraveo-Frescas et al., Applied Physics Letters, 2012). No measured shift was compared for Tm.", "limits": "There is no silicon channel, gate metal or fixed charge, and the layer was put at the interface by hand. The potentials have no explicit long-range electrostatics. PET-MAD's energies favour large dipoles more than r²SCAN's do, so it probably exaggerates differences between layers. The slab's free faces can set its gap. The melt's height is fixed by an assumed volume for each oxide, which the added thickness mostly repeats.", "note": "This is one small glass. Its step scatters from glass to glass by 0.6 to 1.2 V, depending on the layer, so only the mean of many is a prediction. A state's shares are of its weight inside VASP's PAW spheres, and another division would give other shares.", "caution": "Some of these results are doubtful; see the notes after them.", "zero_of_the_shifts": "The blank only adds HfO₂ to HfO₂, which should shift nothing, yet its vacuum step lies 0.26 ± 0.05 V from that of the stack with no layer, for an unknown cause. So the zero of these shifts is unsure by about that much, and those from the blank were mostly more negative than the measured ones.", "threshold_shift_of_all_cells_V": {"mean": -0.281, "standard_error": 0.082, "cells": 128, "mean_from_the_stack_with_no_layer": -0.016}, "r2SCAN": {"vacuum_step_hafnia_less_silica_eV": -2.122, "slab_gap_eV": 4.069, "highest_filled_state_shares": {"O": 0.96, "Si": 0.01, "Hf": 0.0, "Tm": 0.0, "Gd": 0.02}, "lowest_empty_state_shares": {"O": 0.14, "Si": 0.0, "Hf": 0.86, "Tm": 0.0, "Gd": 0.0}, "threshold_shift_V": 0.261, "largest_force_left_eV_per_angstrom": 0.165, "dopants": {"Gd": {"effective_coordination_number": 5.15, "oxygen_bond_angstrom": 2.254, "share_of_its_oxygens_on_Si": 0.33, "share_of_its_oxygens_on_Hf": 0.67}, "Tm": {"effective_coordination_number": 5.05, "oxygen_bond_angstrom": 2.195, "share_of_its_oxygens_on_Si": 0.42, "share_of_its_oxygens_on_Hf": 0.63}}, "Si_O_Si_bridges": 41, "oxygens_on_one_Si": 14, "O_O_bonds": 0}, "structure_from_the_learned_potentials": {"cell_angstrom": [10.5, 10.5, 29.0], "elements": "O O O O Si O Si O O O O O Si O O Si Si Si O Si Si O O O Si O Si O O Si O O O Si O O O O O Si Si O O Si O O O O O Si Si O O O O O O Si Si O Si O O O Si Si O O Si O O Si O Hf Hf O O O O O O O O O O O O Hf O O Hf Hf O O O Hf Hf O O Hf O Hf Hf O Hf Hf Hf Hf O O Hf O Hf O O O O O O O O O O Hf O O O O Hf Hf Hf Hf O O O O Hf O Hf O O Hf O O O Tm O Tm O O Tm O O O Tm Gd O Gd O O O Gd Gd O", "tags": "01001111001000010100011011110001001000001110110010001011111100011010110121211222221112211222122211121112112111222212111121112122211212222221211111111111111111111111", "positions_angstrom": [[7.958, 3.794, 7.566], [6.236, 8.861, 9.979], [5.118, 6.359, 5.266], [9.864, 5.05, 6.016], [2.956, 9.591, 9.525], [0.735, 2.758, 9.602], [2.657, 4.629, 10.865], [5.305, 1.413, 10.998], [9.252, 0.925, 7.718], [0.346, 1.408, 5.585], [3.19, 3.907, 12.228], [6.62, 9.999, 7.58], [1.799, 3.466, 8.529], [5.679, 4.941, 7.355], [5.818, 0.955, 5.407], [10.209, 5.751, 11.748], [1.825, 1.175, 6.262], [6.211, 1.078, 15.13], [1.164, 7.209, 6.473], [4.845, 2.131, 5.958], [5.746, 4.946, 5.722], [6.486, 3.317, 9.605], [7.728, 2.367, 11.663], [1.703, 10.051, 6.268], [0.89, 1.339, 10.396], [2.652, 0.525, 14.122], [6.696, 7.707, 10.993], [6.921, 4.052, 13.491], [5.318, 7.782, 7.596], [0.31, 5.913, 7.047], [3.46, 8.271, 5.921], [1.198, 1.669, 11.947], [8.858, 8.914, 8.747], [5.643, 9.071, 8.529], [3.254, 8.66, 10.836], [2.117, 8.838, 8.346], [7.311, 4.863, 5.258], [4.976, 3.59, 5.206], [1.847, 2.175, 7.55], [2.095, 8.552, 6.748], [9.125, 7.365, 9.351], [8.067, 4.483, 15.883], [7.578, 0.766, 9.691], [9.296, 1.217, 6.088], [8.954, 4.702, 11.798], [3.028, 3.79, 9.511], [4.357, 10.012, 8.847], [9.771, 6.56, 8.073], [7.69, 6.854, 9.991], [6.4, 3.652, 8.039], [5.002, 7.804, 5.996], [8.697, 2.614, 5.512], [10.08, 6.976, 10.647], [8.28, 0.032, 5.539], [10.124, 0.36, 10.115], [7.185, 10.288, 14.772], [3.218, 6.083, 10.479], [8.901, 0.075, 9.059], [6.72, 1.922, 10.472], [5.333, 7.004, 11.521], [6.719, 10.214, 5.943], [3.318, 1.574, 5.684], [5.481, 2.404, 7.468], [9.19, 2.788, 13.763], [6.788, 4.872, 14.867], [8.514, 4.124, 6.07], [2.243, 0.465, 10.001], [6.064, 8.851, 5.318], [8.234, 3.504, 12.658], [7.335, 8.319, 12.341], [1.253, 4.799, 7.78], [3.713, 7.232, 11.51], [6.38, 2.571, 21.97], [9.196, 9.482, 19.623], [7.845, 2.568, 23.363], [10.073, 9.075, 17.741], [10.32, 4.429, 20.15], [1.127, 6.071, 21.974], [1.127, 9.575, 21.97], [1.13, 2.574, 21.98], [9.103, 9.584, 21.772], [3.891, 7.825, 23.729], [9.913, 0.846, 20.052], [5.095, 6.329, 18.077], [5.184, 0.764, 20.101], [6.697, 4.316, 23.792], [3.854, 9.585, 21.774], [6.87, 8.313, 14.277], [7.167, 8.178, 16.553], [3.889, 4.323, 23.74], [5.267, 7.819, 22.264], [7.849, 6.068, 23.362], [9.057, 8.402, 15.017], [1.452, 7.824, 23.782], [9.105, 2.572, 21.781], [5.261, 0.821, 22.262], [9.196, 2.744, 15.902], [5.03, 9.429, 18.196], [7.685, 10.034, 18.277], [0.011, 0.824, 22.265], [7.227, 1.898, 16.125], [6.46, 7.893, 18.459], [3.738, 9.633, 19.718], [6.702, 7.819, 23.788], [3.769, 6.137, 19.633], [6.015, 0.892, 18.176], [7.85, 9.573, 23.359], [3.608, 2.494, 19.652], [7.393, 2.201, 18.79], [2.528, 8.026, 19.65], [2.599, 6.071, 23.359], [6.376, 9.57, 21.974], [2.598, 2.572, 23.368], [9.137, 4.323, 23.736], [2.406, 5.321, 15.584], [1.445, 0.821, 23.791], [4.835, 2.553, 18.075], [2.372, 3.823, 19.093], [5.055, 7.745, 20.166], [0.658, 3.173, 15.41], [9.136, 0.82, 23.737], [10.412, 7.817, 20.033], [4.882, 4.407, 20.068], [9.051, 6.025, 19.623], [6.694, 0.821, 23.788], [4.919, 8.227, 14.875], [3.887, 0.824, 23.736], [1.449, 4.325, 23.794], [0.014, 7.824, 22.26], [9.109, 2.781, 19.642], [1.224, 7.758, 18.127], [0.013, 4.32, 22.268], [7.871, 7.896, 19.874], [9.104, 6.074, 21.776], [9.141, 7.825, 23.73], [3.857, 6.069, 21.776], [2.598, 9.576, 23.358], [3.854, 2.576, 21.782], [5.261, 4.317, 22.267], [9.812, 0.788, 15.664], [6.378, 6.067, 21.977], [8.699, 9.792, 16.33], [2.673, 0.723, 19.296], [7.702, 6.174, 18.035], [7.285, 6.379, 14.518], [1.945, 5.331, 13.595], [10.365, 6.206, 17.722], [8.752, 6.597, 16.2], [2.429, 8.448, 16.659], [2.526, 6.15, 18.018], [3.602, 9.78, 15.506], [9.836, 3.154, 17.764], [5.463, 4.908, 15.761], [3.086, 6.954, 12.96], [3.952, 6.541, 16.184], [0.688, 1.434, 14.011], [5.385, 1.627, 13.911], [3.818, 1.708, 12.429], [5.151, 0.527, 16.267], [1.084, 4.906, 11.3], [0.05, 6.153, 13.268], [6.336, 4.269, 18.235], [1.287, 4.37, 17.317], [7.831, 4.433, 19.846]]}, "structure_after_r2SCAN": {"cell_angstrom": [10.5, 10.5, 29.0], "elements": "O O O O Si O Si O O O O O Si O O Si Si Si O Si Si O O O Si O Si O O Si O O O Si O O O O O Si Si O O Si O O O O O Si Si O O O O O O Si Si O Si O O O Si Si O O Si O O Si O Hf Hf O O O O O O O O O O O O Hf O O Hf Hf O O O Hf Hf O O Hf O Hf Hf O Hf Hf Hf Hf O O Hf O Hf O O O O O O O O O O Hf O O O O Hf Hf Hf Hf O O O O Hf O Hf O O Hf O O O Tm O Tm O O Tm O O O Tm Gd O Gd O O O Gd Gd O", "tags": "01001111001000010100011011110001001000001110110010001011111100011010110121211222221112211222122211121112112111222212111121112122211212222221211111111111111111111111", "positions_angstrom": [[7.958, 3.794, 7.566], [6.273, 8.885, 9.947], [5.118, 6.359, 5.266], [9.864, 5.05, 6.016], [2.972, 9.58, 9.526], [0.748, 2.778, 9.601], [2.841, 4.812, 10.806], [5.533, 1.343, 11.014], [9.252, 0.925, 7.718], [0.346, 1.408, 5.585], [3.313, 4.08, 12.191], [6.62, 9.999, 7.58], [1.799, 3.466, 8.529], [5.679, 4.941, 7.355], [5.818, 0.955, 5.407], [10.412, 5.978, 11.685], [1.825, 1.175, 6.262], [6.724, 1.704, 14.89], [1.164, 7.209, 6.473], [4.845, 2.131, 5.958], [5.746, 4.946, 5.722], [6.497, 3.337, 9.609], [7.886, 2.566, 11.614], [1.703, 10.051, 6.268], [0.946, 1.332, 10.34], [3.07, 0.983, 14.095], [6.867, 7.867, 11.011], [7.295, 4.546, 13.321], [5.318, 7.782, 7.596], [0.31, 5.913, 7.047], [3.46, 8.271, 5.921], [1.313, 1.696, 11.86], [8.858, 8.914, 8.747], [5.643, 9.071, 8.529], [3.319, 8.697, 10.865], [2.117, 8.838, 8.346], [7.311, 4.863, 5.258], [4.976, 3.59, 5.206], [1.847, 2.175, 7.55], [2.095, 8.552, 6.748], [9.191, 7.407, 9.347], [8.514, 5.089, 15.673], [7.694, 0.806, 9.71], [9.296, 1.217, 6.088], [9.229, 4.868, 11.55], [3.045, 3.878, 9.484], [4.357, 10.012, 8.847], [9.771, 6.56, 8.073], [7.797, 6.897, 10.068], [6.4, 3.652, 8.039], [5.002, 7.804, 5.996], [8.697, 2.614, 5.512], [10.231, 7.2, 10.608], [8.28, 0.032, 5.539], [10.201, 0.328, 10.083], [7.69, 10.907, 14.528], [3.623, 6.172, 10.495], [8.959, 0.064, 9.052], [6.884, 1.979, 10.47], [5.561, 7.25, 11.751], [6.719, 10.214, 5.943], [3.318, 1.574, 5.684], [5.481, 2.404, 7.468], [9.472, 3.13, 13.606], [7.239, 5.466, 14.63], [8.514, 4.124, 6.07], [2.272, 0.479, 9.904], [6.064, 8.851, 5.318], [8.482, 3.766, 12.483], [7.648, 8.709, 12.143], [1.253, 4.799, 7.78], [3.93, 7.348, 11.595], [7.08, 3.304, 21.666], [9.795, 10.178, 19.338], [8.545, 3.302, 23.058], [10.609, 9.686, 17.476], [10.988, 5.132, 19.813], [1.827, 6.804, 21.669], [1.828, 10.309, 21.665], [1.83, 3.307, 21.675], [9.803, 10.317, 21.468], [4.591, 8.558, 23.424], [10.533, 1.547, 19.748], [5.632, 7.041, 17.77], [5.829, 1.483, 19.822], [7.397, 5.05, 23.488], [4.554, 10.318, 21.469], [7.331, 8.918, 14.071], [7.693, 8.816, 16.277], [4.59, 5.056, 23.435], [5.967, 8.552, 21.959], [8.55, 6.801, 23.057], [9.584, 9.026, 14.743], [2.152, 8.557, 23.478], [9.806, 3.305, 21.476], [5.961, 1.554, 21.958], [9.672, 3.375, 15.67], [5.599, 10.114, 17.908], [8.236, 10.683, 18.032], [0.711, 1.557, 21.96], [7.71, 2.548, 15.908], [7.03, 8.562, 18.199], [4.361, 10.34, 19.443], [7.403, 8.552, 23.484], [4.378, 6.778, 19.35], [6.631, 1.599, 17.886], [8.55, 10.306, 23.054], [4.304, 3.203, 19.41], [8.014, 2.878, 18.531], [3.171, 8.752, 19.373], [3.3, 6.804, 23.054], [7.077, 10.304, 21.669], [3.298, 3.306, 23.063], [9.837, 5.056, 23.432], [2.825, 5.763, 15.534], [2.146, 1.554, 23.487], [5.437, 3.245, 17.8], [3.162, 4.706, 19.062], [5.704, 8.456, 19.885], [1.088, 3.749, 15.01], [9.837, 1.554, 23.433], [11.054, 8.55, 19.772], [5.622, 5.13, 19.807], [9.651, 6.736, 19.333], [7.394, 1.554, 23.484], [5.413, 8.812, 14.639], [4.588, 1.557, 23.431], [2.149, 5.058, 23.489], [0.715, 8.557, 21.956], [9.708, 3.476, 19.374], [1.793, 8.414, 17.927], [0.714, 5.054, 21.964], [8.502, 8.583, 19.589], [9.804, 6.807, 21.472], [9.842, 8.558, 23.425], [4.557, 6.802, 21.472], [3.298, 10.309, 23.053], [4.554, 3.309, 21.477], [5.962, 5.051, 21.963], [10.243, 1.432, 15.691], [7.078, 6.8, 21.672], [9.179, 10.351, 16.119], [3.329, 1.475, 19.038], [8.291, 6.887, 17.759], [7.746, 6.969, 14.298], [2.065, 5.364, 13.659], [10.917, 6.871, 17.502], [9.35, 7.184, 15.862], [2.931, 9.045, 16.433], [3.051, 6.838, 17.819], [4.193, 10.361, 15.425], [10.381, 3.823, 17.496], [5.92, 5.509, 15.53], [3.286, 7.032, 13.029], [4.38, 7.078, 15.843], [1.043, 1.724, 13.927], [5.808, 2.206, 13.718], [4.104, 1.996, 12.366], [5.71, 1.188, 16.068], [1.31, 5.207, 11.23], [0.17, 6.298, 13.257], [6.962, 4.958, 17.914], [1.822, 4.994, 17.33], [8.49, 5.139, 19.566]]}, "notes_on_the_results": {"known_limit": "Where our DFT code holds a lanthanide's 4f shell in the core, it uses pslibrary's PAW files with an added f projector. That projector was set by agreement with VASP, so a repeat in VASP isn't wholly independent. "}, "run_times": ["melt and quench of 2 cells with the learned potential PET-MAD, 64 runs (164 atoms): 3,252 to 5,712 s each on 4 vCPUs (AMD EPYC, Intel Xeon).", "r²SCAN relaxation in VASP, 128 runs (164 atoms): 1,380 to 11,804 s each on 16 vCPUs (AMD EPYC, Intel Xeon).", "HSE06 single point in VASP, 4 runs (164 atoms): 1,364 to 2,276 s each on 16 vCPUs (AMD EPYC)."]}